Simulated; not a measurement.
{"formula": "Ag2MnGeSe4", "space_group": "Pmn2_1", "property": "dielectric response", "method": {"name": "r²SCAN+rVV10 finite displacements for the vibrations and the Born charges, by forces and Berry phases, and PBEsol+U (U = 3.9 eV on Mn) perturbation theory for the electronic permittivity, at 0 K, in its magnetic order and averaged over that order's domains", "program": "dft", "known_error": "In our tests on magnetic insulators, nearly all with a U, PBEsol's electronic permittivity on its own structures was typically 17% above the measured one (17 crystals, whose mean errors ran from 5 to 40%), and in CrN, where it stood in as it does here, both permittivities were about 35% above those of one measured film."}, "notes": ["The indices and the reflectance, at normal incidence, hold well below the gap and above the vibrations, and the polarisability is by Clausius and Mossotti's relation. A single permittivity is a mean over directions, and the single index and the reflectance follow from the mean electronic permittivity. The principal indices are listed lowest first, and the birefringence is their spread.", "Tensors have x along a and y in the plane of a and b, and a Born tensor is that of the atom at its site's listed position, with a row for each direction of the field. An element's sites are numbered in the structure's order.", "The listed frequencies are harmonic, at Γ and transverse, with each degenerate set given once. Stability away from Γ wasn't calculated.", "The static permittivity is for a cell that keeps its shape, so it leaves out any part from a piezoelectric strain.", "The remaining notes are on the crystal's structure and ground state.", "Without a U, the gap in r²SCAN+rVV10 of a compound with moments on an open d shell can be several times too narrow.", "r²SCAN+rVV10 can choose the wrong magnetic order, or give one to a crystal that really has none."], "caution": "Some of these results are doubtful; see the notes after them.", "values": {"static_permittivity": 11.5, "electronic_permittivity": 9.3, "ionic_permittivity": 2.17, "refractive_index": 3.05, "principal_refractive_indices": [3.019, 3.058, 3.074], "birefringence": 0.055, "reflectance_below_the_gap": 0.256, "electronic_polarisability_Å3_per_formula_unit": 35.1, "static_permittivity_tensor": [[11.8, 0, 0], [0, 11.0, 0], [0, 0, 11.7]], "electronic_permittivity_tensor": [[9.35, 0, 0], [0, 9.11, 0], [0, 0, 9.45]], "born_charges_e": [{"site": "Ag", "mean": 1.07, "tensor": [[0.94, 0.04, -0.03], [0.02, 1.19, 0.03], [0.01, -0.04, 1.09]]}, {"site": "Mn", "mean": 2.01, "tensor": [[2.18, 0, 0], [0, 1.68, 0.17], [0, -0.3, 2.16]]}, {"site": "Ge", "mean": 2.7, "tensor": [[2.85, 0, 0], [0, 2.3, 0.13], [0, -0.06, 2.95]]}, {"site": "Se1", "mean": -1.65, "tensor": [[-0.98, 0, 0], [0, -1.53, 0.29], [0, 0.6, -2.45]]}, {"site": "Se2", "mean": -1.72, "tensor": [[-0.93, 0, 0], [0, -2.05, -0.64], [0, -0.47, -2.18]]}, {"site": "Se3", "mean": -1.74, "tensor": [[-2.5, 0.14, -0.09], [0.16, -1.4, 0.22], [-0.25, 0.11, -1.33]]}], "infrared_active_frequencies_cm-1": [27, 30, 39, 41, 44, 53, 62, 70, 75, 76, 92, 117, 125, 128, 132, 138, 145, 147, 153, 159, 170, 172, 185, 194, 197, 198, 209, 211, 229, 232, 256, 262, 269, 272, 279], "permittivity_that_each_adds": [0.02, 0.0, 0.01, 0.0, 0.0, 0.01, 0.0, 0.0, 0.0, 0.0, 0.24, 0.04, 0.11, 0.0, 0.04, 0.01, 0.1, 0.0, 0.05, 0.02, 0.02, 0.21, 0.01, 0.02, 0.31, 0.01, 0.12, 0.0, 0.02, 0.08, 0.25, 0.22, 0.06, 0.06, 0.14], "other_optical_frequencies_cm-1": [21, 35, 41, 56, 116, 135, 161, 176, 199, 261], "highest_polar_longitudinal_frequency_cm-1": 287}, "structure": {"cell": {"a": 7.997, "b": 7.3, "c": 6.848}, "sites": [["Ag", "4b", 0.2604, 0.1837, 0], ["Mn", "2a", 0, 0.6494, 0.0327], ["Ge", "2a", 0, 0.3285, 0.5226], ["Se", "2a", 0, 0.3347, 0.1767], ["Se", "2a", 0, 0.6238, 0.6628], ["Se", "4b", 0.2417, 0.1625, 0.6229]], "relaxed_in": "r²SCAN+rVV10", "starting_structure": "a calculated one from the Materials Project"}, "ground_state": {"method": "r²SCAN+rVV10", "program": "dft", "energy_above_hull_meV_per_atom": 21, "magnetic_order": "antiferromagnetic"}, "notes_on_the_results": {"notes": ["Perturbation theory here doesn't take r²SCAN with spin, so the electronic permittivity is PBEsol+U's, on the same structure. HSE06 gave no electronic permittivity. The response to a field didn't converge with the k-points of our usual mesh, and no finer one was run. So PBEsol stood in for HSE06, with a U of 3.9 eV on Mn. In our tests PBEsol+U's value was 8 to 34% above HSE06's in seven magnets, and 81% in one with a narrow gap, so it doesn't compare well with another crystal's in HSE06.", "Of the 2.17 that the ions add to the mean permittivity, 0.31 comes from the vibration at 197 cm⁻¹ (kinetic energy 60% Mn and 40% Se), 0.25 from that at 256 cm⁻¹ (59% Ge and 40% Se) and 0.24 from that at 92 cm⁻¹ (68% Ag and 21% Se). The polar vibrations' mean frequency, weighted by what each adds and taken over inverse squares, is 163 cm⁻¹. That leaves out those under 92 cm⁻¹, which together add only 0.04.", "The lowest optical vibration's kinetic energy is 69% Ag and 31% Se, and the highest one's 62% Ge and 37% Se.", "With so narrow a gap the electronic permittivity can be far off.", "A comparison in PBEsol, with a U of 3.9 eV on Mn, without dispersion forces, on the crystal relaxed again, gave no result. In PBEsol+U the least direct gap is only 0.24 eV, under our limit of 0.3 eV, below which the response to a field may not be converged. That relaxation, and any run in PBEsol with phonons or Berry phases, count in this record's times, but not in its values.", "A separate calculation in HSE06, on the structure that is given, and free to go on to a finer k-mesh, gave a mean electronic permittivity of 6.69."]}, "run_times": {"this_property": ["r²SCAN+rVV10 finite-difference Γ-point phonons with their ground state (32 atoms, 54 k-points, spin-polarised): 2.0 min on one H100 GPU.", "r²SCAN+rVV10 single point with Berry-phase polarisation, 43 runs (32 atoms, 80 k-points, spin-polarised): 12 to 46 min each on 16 vCPUs, summing to 18 h.", "r²SCAN+rVV10 single point with Berry-phase polarisation, 6 runs (32 atoms, 80 k-points, spin-polarised): 75 to 78 s each on one H100 GPU, summing to 7.6 min.", "HSE06 single point (32 atoms, 12 k-points, spin-polarised): 2.3 min on 16 vCPUs (AMD EPYC 9R45).", "HSE06 DFPT permittivity and Born charges with their ground state (32 atoms, 12 k-points, spin-polarised): 5.9 h on 32 vCPUs (AMD EPYC).", "PBEsol+U single point, 3 runs (32 atoms, spin-polarised): from 31 s (16 k-points) to 2.4 min (54 k-points) on 4 vCPUs, summing to 3.5 min.", "PBEsol+U single point (32 atoms, 64 k-points, spin-polarised): 47 s on 16 vCPUs (AMD EPYC).", "PBEsol+U search for the lowest filling of the orbitals (32 atoms, 4 k-points, spin-polarised, light settings): 21 s on 4 vCPUs (AMD EPYC 9R45).", "PBEsol+U single point (32 atoms, 54 k-points, spin-polarised): 90 s on 4 vCPUs (Intel Xeon 6975P-C).", "PBEsol+U single point with band energies (32 atoms, 54 k-points, bands at 68 k-points, spin-polarised): 2.5 min on 16 vCPUs (AMD EPYC).", "PBEsol+U single point with band energies (32 atoms, 54 k-points, bands at 5 k-points, spin-polarised): 3.7 min on 4 vCPUs (Intel Xeon Platinum 8375C).", "PBEsol+U DFPT permittivity and Born charges with their ground state (32 atoms, 54 k-points, further k-points of its own for the field's response, spin-polarised): 19 min on 16 vCPUs (AMD EPYC).", "PBEsol+U relaxation (32 atoms, 32 k-points, spin-polarised, 6 steps): 4.6 min on 4 vCPUs (Intel Xeon 6975P-C).", "PBEsol+U single point with band energies (32 atoms, 54 k-points, bands at 68 k-points, spin-polarised): 3.0 min on 16 vCPUs (AMD EPYC).", "PBEsol+U single point with band energies, 2 runs (32 atoms, 54 k-points, bands at 5 k-points, spin-polarised): 88 s to 2.1 min each on 4 vCPUs (Intel Xeon 6975P-C).", "Together these used 481 vCPU-hours and 9.6 min of an H100."]}}